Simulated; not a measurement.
{"formula": "C15H12N2O", "space_group": "P-1", "property": "relaxed structure and formation energy", "method": {"name": "r²SCAN+rVV10", "program": "dft", "known_error": "On molecular and organic crystals with hydrogen in our tests, none with a Hubbard U, it put 14 formation energies 0.1 eV per atom below their measured enthalpies, and made volumes 5% too small, on average. Its competing phases and elements may have used any of our builds. Put on one zero, their energies agreed within 0.13 meV per atom in nine of ten, but about one magnetic run in fifty ended in another state."}, "notes": ["The hull is built from a list of measured and predicted phases of these elements, in the same method. Most of those were relaxed by a learned potential and then loosely by DFT, which in a few left the potential's cell as it was.", "The formation energy leaves out zero-point energy, which matters with so much hydrogen.", "The cohesive energy is relative to free atoms, and not to free molecules.", "An organic compound can lie far above the hull and still keep, since its bonds change only over high barriers.", "The groups are judged by their atoms' distances, and leave out bonds to metals.", "A label such as C1 counts that element's sites, in the structure's order.", "The formation energy is relative to graphite, H₂ molecules, O₂ molecules and N₂ molecules.", "Our list of phases has no other structure of this formula, so none was compared.", "In a crystal of molecules, the gap in r²SCAN+rVV10 was typically 35 to 45% narrower than by G₀W₀ in our tests."], "values": {"formation_energy_eV_per_atom": -0.04, "energy_above_hull_meV_per_atom": 209, "cohesive_energy_eV_per_atom": 5.24, "band_gap_eV": 2.72, "gap_is_direct": false, "least_direct_gap_eV": 2.73, "density_g_per_cm3": 1.39, "volume_Å3_per_atom": 9.42, "magnetic_order": "none", "covalent_groups_of_non_metals_per_formula_unit": {"C15H12N2O": 1}, "dimensions_of_bonding": 0, "is_polar": false, "nearest_neighbours_Å": {"C–H": 1.08, "C–N": 1.3, "C–O": 1.35, "C–C": 1.38}, "neighbours": {"C1, C2, C3, C4, C5, C6, C13 and C15": "1 H at 1.08 to 1.09 Å and 2 C at 1.38 to 1.41 Å (C–C–C 119 to 121°)", "C7 and C10": "1 N at 1.36 to 1.37 Å and 2 C at 1.41 to 1.42 Å", "C8": "2 C at 1.38 and 1.39 Å and 1 O at 1.40 Å", "C9": "1 H at 1.09 Å, 1 N at 1.30 Å and 1 C at 1.43 Å (N–C–C 121°)", "C11": "1 N at 1.30 Å, 1 O at 1.35 Å and 1 C at 1.43 Å", "C12": "3 C (2 at 1.39 and 1 at 1.50 Å)", "C14": "3 H at 1.09 Å and 1 C at 1.50 Å", "H1, H2, H3, H4, H5, H6, H7, H8, H9, H10, H11 and H12": "1 C at 1.08 to 1.09 Å", "O": "2 C at 1.35 and 1.40 Å (118° apart)", "N1 and N2": "2 C at 1.30 to 1.37 Å (116 to 117° apart)"}, "lowest_mixture_of_other_formulas": [{"formula": "C", "share_of_atoms": 0.467}, {"formula": "NH3·H2O", "space_group": "Pbca", "share_of_atoms": 0.233, "formation_energy_eV_per_atom": -0.675}, {"formula": "CH4", "space_group": "I-43m", "share_of_atoms": 0.167, "formation_energy_eV_per_atom": -0.258, "structure_is_from": "the Materials Project"}, {"formula": "NH3", "space_group": "P2_13", "share_of_atoms": 0.133, "formation_energy_eV_per_atom": -0.365, "structure_is_from": "the Materials Project"}], "energy_above_that_mixture_meV_per_atom": 209}, "structure": {"cell": {"a": 5.172, "b": 9.121, "c": 12.584, "alpha": 74.31, "beta": 81.65, "gamma": 88.85}, "sites": [["C", "2i", 0.0171, 0.4958, 0.3274], ["C", "2i", 0.0389, 0.6884, 0.7749], ["C", "2i", 0.0999, 0.4304, 0.2391], ["C", "2i", 0.1457, 0.9342, 0.1806], ["C", "2i", 0.2041, 0.8673, 0.0933], ["C", "2i", 0.2035, 0.5596, 0.598], ["C", "2i", 0.2652, 0.7474, 0.6998], ["C", "2i", 0.3063, 0.9063, 0.2628], ["C", "2i", 0.3084, 0.1487, 0.4501], ["C", "2i", 0.3474, 0.6823, 0.6099], ["C", "2i", 0.3924, 0.0856, 0.3589], ["C", "2i", 0.4189, 0.7735, 0.0874], ["C", "2i", 0.4289, 0.2555, 0.8266], ["C", "2i", 0.4804, 0.7046, 0.9915], ["C", "2i", 0.4833, 0.1897, 0.7385], ["H", "2i", -0.0234, 0.7397, 0.8424], ["H", "2i", -0.0249, 1.004, 0.1871], ["H", "2i", 0.1289, 0.5902, 0.336], ["H", "2i", 0.0785, 0.8869, 0.029], ["H", "2i", 0.1345, 0.103, 0.5086], ["H", "2i", 0.2764, 0.474, 0.1822], ["H", "2i", 0.2708, 0.5096, 0.5302], ["H", "2i", 0.2644, 0.331, 0.8281], ["H", "2i", 0.316, 0.6354, 0.985], ["H", "2i", 0.3497, 0.3682, 0.9992], ["H", "2i", 0.3669, 0.2137, 0.671], ["H", "2i", 0.4814, 0.2072, 0.0877], ["O", "2i", 0.2395, 0.9711, 0.352], ["N", "2i", 0.4012, 0.8657, 0.7139], ["N", "2i", 0.4351, 0.262, 0.4648]], "relaxed_in": "r²SCAN+rVV10", "before_relaxation": {"source": "a measured one from the Crystallography Open Database", "space_group": "P-1", "cell": {"a": 5.266, "b": 9.171, "c": 12.811, "alpha": 74.66, "beta": 81.16, "gamma": 89.09}, "sites": [["C", "2i", 0.0052, 0.4944, 0.3294], ["C", "2i", 0.0546, 0.6846, 0.7734], ["C", "2i", 0.0839, 0.432, 0.241], ["C", "2i", 0.1489, 0.9365, 0.1839], ["C", "2i", 0.2087, 0.8708, 0.0977], ["C", "2i", 0.2105, 0.5615, 0.5969], ["C", "2i", 0.2766, 0.7445, 0.6988], ["C", "2i", 0.3024, 0.9085, 0.2646], ["C", "2i", 0.3047, 0.1504, 0.4494], ["C", "2i", 0.3547, 0.682, 0.6094], ["C", "2i", 0.3867, 0.0888, 0.3588], ["C", "2i", 0.4181, 0.7776, 0.0916], ["C", "2i", 0.4373, 0.2518, 0.8236], ["C", "2i", 0.4825, 0.7095, 0.9962], ["C", "2i", 0.4936, 0.1871, 0.7365], ["H", "2i", 0.0005, 0.7252, 0.8339], ["H", "2i", 0.0047, 0.9996, 0.1873], ["H", "2i", 0.102, 0.5758, 0.3381], ["H", "2i", 0.1042, 0.8898, 0.0416], ["H", "2i", 0.155, 0.1088, 0.4994], ["H", "2i", 0.2346, 0.471, 0.1907], ["H", "2i", 0.2628, 0.5188, 0.5373], ["H", "2i", 0.2965, 0.3177, 0.8252], ["H", "2i", 0.338, 0.6451, 0.9937], ["H", "2i", 0.3638, 0.3514, 0.9951], ["H", "2i", 0.3934, 0.2083, 0.6788], ["H", "2i", 0.4849, 0.2095, 0.072], ["O", "2i", 0.2349, 0.9733, 0.3531], ["N", "2i", 0.4123, 0.8626, 0.7139], ["N", "2i", 0.4294, 0.2619, 0.4654]]}}, "measured": ["Measured at 100 K: a = 5.266 Å, b = 9.171 Å, c = 12.811 Å, α = 74.66°, β = 81.16° and γ = 89.09° (Hassan et al., Acta Crystallographica E, 2008; COD 2219269). The relaxed volume is 4.1% smaller. In the measured cell, the relaxed fractional coordinates put every atom but H within 0.10 Å of its measured place, and every H within 0.24 Å. A measured place of H is often rough, above all where it was found with X-rays, which hardly see H and put it too near the atom that it is bonded to."], "notes_on_the_results": {"notes": ["DFT reaches this structure both by itself and after a learned potential has taken the relaxation's first steps. No distortion of lower symmetry was looked for, except any that an order of spins or orbitals brings, so the crystal may be unstable against one.", "The strongest bonds, judged by their lengths, form separate C₁₅H₁₂ON₂ groups, and the shortest contact between those is H–H at 2.18 Å. Between atoms other than H it is C–C at 3.30 Å.", "No moments survive from a start with parallel spins.", "The band gap is indirect, from the zone-boundary point k = (0, 0.5, 0) to the zone-boundary point k = (0.5, 0.5, 0.5). The least direct gap lies at the zone-boundary point k = (0.5, 0, 0). Here k is in the reciprocal axes of the conventional cell."]}, "run_times": {"relaxation_and_ground_state": ["The learned potential PET-MAD, first guess at the structure, which DFT may not use (60 atoms): 40 s on 4 vCPUs (AMD EPYC).", "r²SCAN+rVV10 single point, 2 runs (60 atoms, 20 k-points, spin-polarised): 14 to 30 s each on 16 vCPUs.", "r²SCAN+rVV10 relaxation, 4 runs (60 atoms): from 19 s (84 k-points, 2 steps) to 28 s (20 k-points, 13 steps) on 16 vCPUs (AMD EPYC), summing to 91 s.", "r²SCAN+rVV10 single point with band energies, 2 runs (60 atoms, 20 k-points): 27 s (bands at 81 k-points) and 51 s (bands at 61 k-points) on 16 vCPUs.", "Together these used 59 vCPU-minutes."]}}